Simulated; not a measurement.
{"material": "monolayer arsenene on IrTe₂", "family": "contacts to monolayer semiconductors", "design": {"channel": "arsenene", "contact": "IrTe2", "face": null}, "system": "monolayer arsenene on IrTe₂", "channel": "arsenene", "contact": "IrTe₂", "contact_structure": "1T", "contact_face": "(0001)", "method": "One unstrained sheet on a slab of the contact, relaxed in r²SCAN+rVV10 by our DFT code, with 0.1 eV of Gaussian smearing, from a structure that the learned potential PET-MAD had chosen and relaxed. The free sheet's HSE06 band edges, with spin–orbit shifts from r²SCAN in VASP, are placed by the electrostatic potential at the sheet's innermost atoms. The values are the cells' weighted mean.", "check_against_measurements": {"summary": "Against published spectra of 18 monolayers on clean conductors (such as those of Bruix et al.), hole barriers were 0.20 eV off (root mean square, and 0.64 at worst), and the change from one channel to another 0.13 eV off, while three monolayer transistors' electron barriers (Xing et al. and Liu et al.) were 0.16 to 0.63 eV under the calculated ones. The change from one contact to another is much less sure: in those spectra it was 0.23 eV off, no better than predicting no change (0.20), and in devices, mostly of thicker flakes that were calculated as one sheet, it was 0.34 eV off against 0.42, a gain that rests on one laboratory's series, with only 5 of 14 large calculated changes measured at half their size or more. One more measured contact gave no result, as its relaxation didn't settle. A later comparison, with one spectrum each of MoSSe, WSSe, PtTe₂, phosphorene, arsenene and PbI₂ (such as that of Sakano et al.), was worse: their hole barriers were 0.38 eV off (0.73 for phosphorene), and a change of channel 0.41 eV, against 0.73 for predicting none. Beyond those, only the dichalcogenides of Mo and W, PtSe₂, InSe and GaSe were compared. The other properties, the metallic compounds and most of the other contacts weren't.", "properties": {"electron barrier": {"bar": "missed, with an error of 0.23 eV in a change of contact in spectra, against 0.20 for predicting no change, though it met the bar in devices and, over all the spectra, for a change of channel", "least_change_taken_as_resolved": "0.45 eV"}, "hole barrier": {"bar": "missed, with an error of 0.23 eV in a change of contact in spectra, against 0.20 for predicting no change, though it met the bar in devices and, over all the spectra, for a change of channel", "least_change_taken_as_resolved": "0.45 eV"}}, "failed": {"a barrier's change between two contacts, against spectra": "an error in a change of 0.23 eV, against a bar of 0.40 and 0.20 for predicting no change, though it beat that against devices"}}, "limits": "This is an ideal, clean and static contact to an undoped sheet, unlike a metal that is evaporated straight onto one. The free sheet's edges are moved rigidly, which leaves out the contact's screening of the gap and the mixing of their states. Barriers read from transistors can be far lower. Only pure Fe, Co and Ni have spin, and no charge density wave is looked for, though a contact's free top layer can relax into one. The sheet can shift one thin slab's work function by up to about 0.3 eV.", "definitions": "The electron barrier is the sheet's conduction edge less the Fermi level, and the hole barrier the Fermi level less its valence edge. The spacing is between the two facing planes of atoms. The work of separation parts the two without letting either relax.", "free_sheet": {"structure": "buckled honeycomb", "lattice_A": [3.559, 3.559], "ionisation_energy_eV": 5.683, "electron_affinity_eV": 3.578}, "values": {"electron_barrier_eV": 0.961, "hole_barrier_eV": 1.143, "work_function_of_slab_underside_eV": 5.138, "vacuum_level_change_on_adding_sheet_eV": -0.614, "rigid_work_of_separation_J_per_m2": 0.384, "spacing_between_outer_planes_A": 3.092}, "cells": [{"contact_thickness": "2 layers", "contact_strains": [0.0017, 0.0017], "area_A2": 175.55, "weight": 1, "values": {"electron_barrier_eV": 0.961, "hole_barrier_eV": 1.143, "work_function_of_slab_underside_eV": 5.138, "vacuum_level_change_on_adding_sheet_eV": -0.614, "rigid_work_of_separation_J_per_m2": 0.384, "spacing_between_outer_planes_A": 3.092}, "largest_force_eV_per_A": 0.033, "structure_from_learned_potential": {"cell_A": [[14.238, 0.0, 0.0], [-7.119, 12.33, 0.0], [0.0, 0.0, 26.965]], "symbols": ["As", "As", "As", "As", "As", "As", "As", "As", "As", "As", "As", "As", "As", "As", "As", "As", "As", "As", "As", "As", "As", "As", "As", "As", "As", "As", "As", "As", "As", "As", "As", "As", "Te", "Te", "Te", "Te", "Te", "Te", "Te", "Te", "Te", "Te", "Te", "Te", "Te", "Ir", "Ir", "Ir", "Ir", "Ir", "Ir", "Ir", "Ir", "Ir", "Ir", "Ir", "Ir", "Ir", "Te", "Te", "Te", "Te", "Te", "Te", "Te", "Te", "Te", "Te", "Te", "Te", "Te", "Te", "Te", "Te", "Te", "Te", "Te", "Te", "Te", "Te", "Te", "Te", "Te", "Te", "Ir", "Ir", "Ir", "Ir", "Ir", "Ir", "Ir", "Ir", "Ir", "Ir", "Ir", "Ir", "Ir", "Te", "Te", "Te", "Te", "Te", "Te", "Te", "Te", "Te", "Te", "Te", "Te", "Te"], "positions_A": [[7.058, 4.774, 18.256], [8.828, 5.813, 19.631], [5.188, 7.85, 18.424], [7.047, 8.857, 19.708], [3.486, 10.882, 18.579], [5.348, 11.981, 19.769], [1.775, 13.982, 18.397], [3.56, 15.099, 19.68], [10.617, 4.803, 18.252], [12.36, 5.839, 19.67], [8.796, 7.869, 18.258], [10.544, 8.941, 19.657], [7.015, 10.893, 18.295], [8.828, 12.005, 19.563], [5.263, 13.982, 18.28], [7.077, 15.064, 19.562], [14.133, 4.843, 18.259], [15.902, 5.765, 19.724], [12.398, 7.943, 18.369], [14.088, 8.936, 19.905], [10.645, 10.968, 18.245], [12.352, 12.045, 19.701], [8.822, 14.033, 18.135], [10.591, 15.05, 19.54], [17.685, 4.83, 18.253], [19.492, 5.729, 19.68], [15.898, 7.932, 18.542], [17.726, 8.825, 19.965], [14.246, 10.987, 18.521], [15.996, 12.027, 19.94], [12.451, 14.044, 18.242], [14.192, 15.073, 19.671], [0.041, 0.076, 15.137], [3.84, 0.982, 15.13], [1.151, 3.815, 15.13], [-1.593, 6.631, 15.168], [-4.342, 9.52, 15.155], [7.642, 1.949, 15.164], [4.975, 4.786, 15.146], [2.266, 7.606, 15.149], [-0.549, 10.444, 15.156], [11.518, 2.898, 15.157], [8.796, 5.739, 15.18], [6.099, 8.622, 15.169], [3.305, 11.469, 15.156], [1.678, 1.62, 13.719], [5.485, 2.572, 13.759], [2.795, 5.405, 13.762], [0.047, 8.227, 13.819], [-2.714, 11.091, 13.765], [9.316, 3.522, 13.813], [6.622, 6.389, 13.811], [3.891, 9.236, 13.827], [1.093, 12.057, 13.818], [-1.055, 4.44, 13.772], [-3.784, 7.292, 13.811], [7.725, 10.181, 13.773], [12.074, 0.694, 13.776], [-0.517, 2.246, 12.359], [3.316, 3.211, 12.349], [0.592, 6.036, 12.404], [-2.132, 8.874, 12.419], [-4.877, 11.745, 12.355], [7.138, 4.173, 12.414], [4.429, 7.031, 12.425], [1.681, 9.843, 12.457], [6.046, 0.359, 12.394], [10.982, 5.083, 12.418], [8.273, 7.959, 12.419], [5.521, 10.808, 12.412], [9.861, 1.305, 12.427], [0.0, 0.0, 9.756], [3.833, 0.948, 9.756], [1.095, 3.794, 9.756], [-1.643, 6.639, 9.756], [-4.381, 9.485, 9.756], [7.666, 1.897, 9.756], [4.928, 4.742, 9.756], [2.19, 7.588, 9.756], [-0.548, 10.433, 9.756], [11.5, 2.845, 9.756], [8.762, 5.691, 9.756], [6.024, 8.536, 9.756], [3.286, 11.382, 9.756], [1.643, 1.581, 8.407], [5.476, 2.529, 8.407], [2.738, 5.375, 8.407], [0.0, 8.22, 8.407], [-2.738, 11.066, 8.407], [9.309, 3.478, 8.407], [6.571, 6.323, 8.407], [3.833, 9.169, 8.407], [1.095, 12.014, 8.407], [-1.095, 4.426, 8.407], [-3.833, 7.272, 8.407], [7.666, 10.117, 8.407], [12.047, 0.632, 8.407], [-0.548, 2.213, 7.0], [3.286, 3.162, 7.0], [0.548, 6.007, 7.0], [-2.19, 8.852, 7.0], [-4.928, 11.698, 7.0], [7.119, 4.11, 7.0], [4.381, 6.956, 7.0], [1.643, 9.801, 7.0], [6.024, 0.316, 7.0], [10.952, 5.058, 7.0], [8.214, 7.904, 7.0], [5.476, 10.749, 7.0], [9.857, 1.265, 7.0]]}, "structure_after_dft": {"cell_A": [[14.238, 0.0, 0.0], [-7.119, 12.33, 0.0], [0.0, 0.0, 26.965]], "symbols": ["As", "As", "As", "As", "As", "As", "As", "As", "As", "As", "As", "As", "As", "As", "As", "As", "As", "As", "As", "As", "As", "As", "As", "As", "As", "As", "As", "As", "As", "As", "As", "As", "Te", "Te", "Te", "Te", "Te", "Te", "Te", "Te", "Te", "Te", "Te", "Te", "Te", "Ir", "Ir", "Ir", "Ir", "Ir", "Ir", "Ir", "Ir", "Ir", "Ir", "Ir", "Ir", "Ir", "Te", "Te", "Te", "Te", "Te", "Te", "Te", "Te", "Te", "Te", "Te", "Te", "Te", "Te", "Te", "Te", "Te", "Te", "Te", "Te", "Te", "Te", "Te", "Te", "Te", "Te", "Ir", "Ir", "Ir", "Ir", "Ir", "Ir", "Ir", "Ir", "Ir", "Ir", "Ir", "Ir", "Ir", "Te", "Te", "Te", "Te", "Te", "Te", "Te", "Te", "Te", "Te", "Te", "Te", "Te"], "positions_A": [[7.047, 4.774, 18.148], [8.824, 5.802, 19.524], [5.164, 7.86, 18.388], [7.064, 8.84, 19.619], [3.468, 10.882, 18.587], [5.375, 11.976, 19.695], [1.773, 13.965, 18.338], [3.572, 15.106, 19.58], [10.615, 4.797, 18.147], [12.341, 5.833, 19.576], [8.791, 7.857, 18.151], [10.531, 8.947, 19.542], [6.988, 10.868, 18.192], [8.829, 11.997, 19.399], [5.252, 13.956, 18.184], [7.08, 15.058, 19.413], [14.13, 4.864, 18.161], [15.88, 5.74, 19.664], [12.42, 7.952, 18.312], [14.069, 8.932, 19.887], [10.664, 10.962, 18.118], [12.335, 12.068, 19.601], [8.812, 14.026, 17.971], [10.58, 15.038, 19.381], [17.658, 4.849, 18.158], [19.485, 5.706, 19.581], [15.906, 7.94, 18.559], [17.739, 8.822, 19.96], [14.252, 10.972, 18.511], [15.988, 12.052, 19.915], [12.461, 14.036, 18.118], [14.185, 15.084, 19.565], [0.018, 0.056, 15.141], [3.812, 0.95, 15.133], [1.135, 3.783, 15.137], [-1.623, 6.601, 15.176], [-4.368, 9.496, 15.158], [7.623, 1.921, 15.169], [4.952, 4.751, 15.155], [2.233, 7.571, 15.166], [-0.574, 10.42, 15.166], [11.496, 2.867, 15.164], [8.772, 5.71, 15.19], [6.074, 8.587, 15.174], [3.287, 11.429, 15.169], [1.654, 1.595, 13.76], [5.456, 2.539, 13.815], [2.771, 5.374, 13.819], [0.017, 8.2, 13.878], [-2.741, 11.067, 13.815], [9.292, 3.495, 13.868], [6.594, 6.356, 13.866], [3.86, 9.198, 13.885], [1.073, 12.028, 13.878], [-1.073, 4.41, 13.833], [-3.811, 7.27, 13.867], [7.693, 10.162, 13.833], [12.049, 0.665, 13.833], [-0.547, 2.215, 12.405], [3.291, 3.18, 12.392], [0.562, 6.005, 12.452], [-2.164, 8.845, 12.461], [-4.909, 11.71, 12.398], [7.114, 4.139, 12.459], [4.401, 6.99, 12.466], [1.652, 9.81, 12.498], [6.025, 0.328, 12.44], [10.957, 5.055, 12.466], [8.241, 7.927, 12.466], [5.489, 10.77, 12.458], [9.839, 1.276, 12.471], [0.0, 0.0, 9.787], [3.833, 0.948, 9.787], [1.095, 3.794, 9.787], [-1.643, 6.639, 9.787], [-4.381, 9.485, 9.787], [7.666, 1.897, 9.787], [4.928, 4.742, 9.787], [2.19, 7.588, 9.787], [-0.548, 10.433, 9.787], [11.5, 2.845, 9.787], [8.762, 5.691, 9.787], [6.024, 8.536, 9.787], [3.286, 11.382, 9.787], [1.643, 1.581, 8.434], [5.476, 2.529, 8.434], [2.738, 5.375, 8.434], [0.0, 8.22, 8.434], [-2.738, 11.066, 8.434], [9.309, 3.478, 8.434], [6.571, 6.323, 8.434], [3.833, 9.169, 8.434], [1.095, 12.014, 8.434], [-1.095, 4.426, 8.434], [-3.833, 7.272, 8.434], [7.666, 10.117, 8.434], [12.047, 0.632, 8.434], [-0.548, 2.213, 7.041], [3.286, 3.162, 7.041], [0.548, 6.007, 7.041], [-2.19, 8.852, 7.041], [-4.928, 11.698, 7.041], [7.119, 4.11, 7.041], [4.381, 6.956, 7.041], [1.643, 9.801, 7.041], [6.024, 0.316, 7.041], [10.952, 5.058, 7.041], [8.214, 7.904, 7.041], [5.476, 10.749, 7.041], [9.857, 1.265, 7.041]]}}], "notes_on_the_results": {"notes": ["the contact's top layer has distorted, by up to 0.08 Å, as in a charge density wave that fits this cell or by the sheet's pull, while the slab's bottom was held flat, so the barriers and the step in the vacuum level include any change that this makes in the contact", "the atoms of the sheet's lowest plane lie from 2.81 to 3.43 Å over the contact's top plane, and the barriers are means over places that differ by up to 0.06 eV"]}, "run_times": ["starting structure from the learned potential PET-MAD (110 atoms): 47 s on 16 vCPUs (AMD EPYC).", "r²SCAN+rVV10 relaxation in our DFT code (110 atoms): 429 s on 60 vCPUs (AMD EPYC).", "r²SCAN+rVV10 single point in our DFT code (110 atoms): 241 s on 60 vCPUs (AMD EPYC).", "r²SCAN+rVV10 single points on the whole and its two parts in our DFT code (110 atoms): 233 s on 60 vCPUs (AMD EPYC)."]}